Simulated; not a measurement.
{"material": "amorphous SiO₂/largely crystalline HfO₂ with an oxide layer of 75% Na and 25% Mo", "family": "dipole layers between amorphous silica and largely crystalline hafnia", "design": {"dopant": "Na", "codopant": "Mo", "share": 25}, "added_cations_1e14_per_cm2": {"Mo": 1.81, "Na": 5.44}, "method": "Learned potentials made this structure. NEP89 quenched the two films, and PET-MAD relaxed them, and then, with every mass set to 25 u, melted the middle of the stack at 5000 K, held it at 3200 K for 4.5 ps, cooled it to 1400 K in 9 ps and then to 100 K, and relaxed it. r²SCAN at 500 eV (PAW, Γ point, dipole correction) then relaxed it for up to 12 steps, towards 0.12 eV/Å. Atoms tagged 0 stayed where the potentials put them, and those tagged 2 moved as one body. The undoped stacks' and crystalline oxides' values were calculated beforehand in the DFT code, with the same PAW files. A threshold shift is the vacuum step of a blank, which is the same stack with a layer of HfO₂, less this stack's.", "check_against_measurements": "This method missed its check: for six elements, differences between mean shifts were 0.32 V off, where 0.25 was allowed and predicting no change gives 0.44. That supports a large change's direction, and not its size. The other quantities are unchecked. No measured shift was compared for Mo. No measured shift was compared for Na.", "limits": "There is no silicon channel, gate metal or fixed charge, and the layer was put at the interface by hand. The potentials have no explicit long-range electrostatics. PET-MAD's energies favour large dipoles more than r²SCAN's do, so it probably exaggerates differences between layers. The slab's free faces can set its gap. The melt's height is fixed by an assumed volume for each oxide, which the added thickness mostly repeats.", "note": "This is one small glass. Its step scatters from glass to glass by 0.6 to 1.2 V, depending on the layer, so only the mean of many is a prediction. A state's shares are as the DFT code divides it among the atoms, and another division would give other shares.", "zero_of_the_shifts": "The blank only adds HfO₂ to HfO₂, which should shift nothing, yet its vacuum step lies 0.26 ± 0.05 V from that of the stack with no layer, for an unknown cause. So the zero of these shifts is unsure by about that much, and those from the blank were mostly more negative than the measured ones.", "threshold_shift_of_all_cells_V": {"mean": -1.388, "standard_error": 0.07, "cells": 127, "mean_from_the_stack_with_no_layer": -1.122}, "r2SCAN": {"vacuum_step_hafnia_less_silica_eV": -1.025, "slab_gap_eV": 2.649, "highest_filled_state_shares": {"O": 0.94, "Si": 0.0, "Hf": 0.05, "Na": 0.01, "Mo": 0.0}, "lowest_empty_state_shares": {"O": 0.38, "Si": 0.01, "Hf": 0.03, "Na": 0.01, "Mo": 0.57}, "threshold_shift_V": -0.568, "largest_force_left_eV_per_angstrom": 0.117, "dopants": {"Mo": {"effective_coordination_number": 4.14, "oxygen_bond_angstrom": 1.794, "share_of_its_oxygens_on_Si": 0.11, "share_of_its_oxygens_on_Hf": 0.67}, "Na": {"effective_coordination_number": 3.83, "oxygen_bond_angstrom": 2.352, "share_of_its_oxygens_on_Si": 0.22, "share_of_its_oxygens_on_Hf": 0.74}}, "Si_O_Si_bridges": 46, "oxygens_on_one_Si": 4, "O_O_bonds": 0}, "structure_from_the_learned_potentials": {"cell_angstrom": [10.5, 10.5, 29.0], "elements": "O O O Si O Si O Si O O O Si Si O Si O Si O O Si O O O Si Si O O O Si Si O Si O Si O Si O Si O Si O O Si O Si O O O O Si O O O O O O O O O O Si O Si O Si O O O O O Si O O O O O Hf O Hf Hf Hf Hf O O O O Hf O O Hf O O Hf O O Hf O O Hf O O O Hf O O O O Hf O Hf Hf O O O Hf O Hf O Hf O Hf O O Hf O O O O O O O O O O Hf Hf O Hf O Hf O O Hf O Na Mo O Na Na Mo O Na O O O O Na O Na O O", "tags": "00010110010111000001011011011100011010101001101101001010110000110101000111112111221121212222221222112111212122122211121211122221211211212212211211111111111111111", "positions_angstrom": [[5.747, 2.725, 7.764], [1.735, 3.892, 5.795], [0.318, 4.396, 7.941], [6.258, 3.057, 9.239], [6.294, 5.914, 7.624], [4.935, 3.803, 11.824], [1.552, 3.897, 10.32], [0.259, 4.372, 6.314], [9.318, 0.576, 5.533], [7.828, 5.558, 12.295], [5.131, 6.697, 5.528], [9.696, 8.543, 11.359], [0.673, 4.86, 9.482], [0.161, 1.859, 12.697], [8.843, 1.992, 6.193], [10.344, 5.91, 5.911], [7.461, 5.685, 8.726], [9.013, 8.357, 6.173], [1.593, 8.544, 7.897], [6.594, 9.043, 11.153], [6.5, 4.325, 5.573], [5.644, 8.942, 9.855], [6.275, 7.791, 12.146], [5.953, 2.95, 6.174], [1.539, 7.929, 9.372], [6.213, 10.442, 11.882], [3.918, 0.04, 8.76], [9.747, 5.231, 10.334], [9.4, 5.539, 11.882], [4.224, 8.951, 9.099], [9.634, 3.344, 5.704], [9.035, 6.769, 6.375], [1.346, 0.962, 8.566], [10.029, 3.0, 13.745], [5.953, 2.63, 12.368], [6.416, 5.857, 5.994], [0.301, 8.56, 10.186], [2.049, 9.017, 6.415], [6.773, 1.729, 10.011], [10.226, 0.905, 8.596], [6.95, 6.446, 10.045], [4.352, 7.884, 7.866], [3.193, 3.701, 6.523], [1.446, 6.339, 9.387], [6.592, 6.298, 11.611], [0.735, 9.336, 5.557], [2.997, 8.359, 10.043], [5.308, 5.4, 11.966], [9.304, 1.963, 7.762], [6.764, 1.443, 11.61], [8.743, 6.346, 7.948], [9.842, 10.011, 7.87], [9.898, 4.369, 12.865], [4.4, 3.028, 5.61], [8.188, 8.886, 10.802], [3.531, 5.275, 7.004], [5.026, 3.613, 10.184], [3.606, 3.751, 12.71], [7.236, 1.981, 5.858], [2.794, 10.474, 6.522], [9.833, 9.723, 6.27], [7.792, 6.409, 5.42], [9.728, 0.876, 11.785], [8.266, 1.423, 12.149], [3.943, 6.858, 6.63], [9.913, 0.999, 10.188], [7.516, 4.09, 9.043], [9.847, 7.119, 12.154], [2.828, 7.73, 5.817], [3.059, 2.506, 7.645], [2.815, 0.906, 7.875], [3.325, 6.024, 14.965], [10.026, 2.39, 17.046], [3.511, 8.22, 13.358], [9.418, 5.08, 16.065], [8.852, 2.351, 14.651], [0.493, 5.621, 23.15], [6.567, 0.168, 16.485], [7.181, 1.32, 19.47], [9.557, 9.162, 17.849], [2.244, 8.285, 22.045], [7.492, 5.621, 23.15], [9.274, 8.164, 19.844], [7.266, 2.446, 17.75], [7.494, 6.874, 21.566], [3.991, 7.85, 17.865], [9.242, 8.284, 22.048], [5.309, 8.2, 15.65], [7.491, 4.15, 21.762], [5.74, 3.034, 22.052], [0.492, 9.4, 21.762], [9.241, 4.473, 23.577], [7.494, 0.369, 23.156], [7.49, 1.623, 21.574], [2.389, 8.732, 15.86], [0.493, 0.368, 23.156], [5.747, 9.722, 23.577], [2.242, 4.471, 23.58], [2.592, 4.027, 18.54], [4.323, 5.061, 18.573], [7.495, 9.402, 21.759], [2.992, 1.858, 14.792], [8.304, 1.191, 16.335], [5.092, 3.776, 15.832], [5.737, 1.666, 23.528], [9.129, 5.571, 19.71], [2.241, 6.914, 23.518], [0.368, 6.47, 19.5], [5.742, 6.916, 23.52], [3.991, 5.621, 23.148], [5.66, 9.198, 17.531], [3.989, 4.148, 21.76], [9.24, 9.72, 23.58], [9.244, 1.664, 23.528], [5.746, 3.833, 17.74], [5.753, 7.699, 19.897], [3.925, 1.195, 19.41], [2.24, 1.661, 23.531], [2.308, 9.179, 18.151], [5.74, 4.476, 23.574], [3.319, 3.686, 14.863], [7.561, 8.2, 17.776], [3.996, 2.571, 17.932], [2.24, 3.031, 22.055], [0.492, 6.873, 21.565], [3.993, 6.874, 21.564], [2.245, 9.719, 23.575], [5.778, 2.781, 19.888], [9.245, 6.914, 23.522], [2.206, 5.537, 19.812], [5.777, 0.015, 19.338], [0.492, 1.621, 21.573], [2.242, 7.991, 19.888], [6.851, 5.474, 18.045], [9.24, 3.033, 22.054], [3.91, 6.775, 19.518], [3.989, 1.622, 21.573], [5.745, 8.285, 22.046], [8.752, 0.436, 18.605], [3.995, 0.368, 23.155], [3.997, 9.401, 21.761], [9.203, 10.003, 16.041], [7.606, 6.81, 19.366], [0.492, 4.148, 21.763], [1.306, 0.373, 15.444], [3.63, 7.77, 15.016], [0.511, 4.605, 18.254], [4.694, 1.206, 15.913], [7.298, 6.532, 16.029], [0.135, 3.977, 16.564], [0.487, 7.657, 17.882], [3.136, 6.442, 11.814], [2.124, 4.125, 16.538], [2.452, 10.5, 19.671], [3.943, 10.38, 17.612], [2.332, 2.666, 19.926], [0.552, 1.178, 19.376], [0.727, 10.258, 17.675], [2.12, 2.403, 11.679], [0.747, 3.446, 14.742], [10.03, 9.853, 12.28]]}, "structure_after_r2SCAN": {"cell_angstrom": [10.5, 10.5, 29.0], "elements": "O O O Si O Si O Si O O O Si Si O Si O Si O O Si O O O Si Si O O O Si Si O Si O Si O Si O Si O Si O O Si O Si O O O O Si O O O O O O O O O O Si O Si O Si O O O O O Si O O O O O Hf O Hf Hf Hf Hf O O O O Hf O O Hf O O Hf O O Hf O O Hf O O O Hf O O O O Hf O Hf Hf O O O Hf O Hf O Hf O Hf O O Hf O O O O O O O O O O Hf Hf O Hf O Hf O O Hf O Na Mo O Na Na Mo O Na O O O O Na O Na O O", "tags": "00010110010111000001011011011100011010101001101101001010110000110101000111112111221121212222221222112111212122122211121211122221211211212212211211111111111111111", "positions_angstrom": [[5.747, 2.725, 7.764], [1.735, 3.892, 5.795], [0.318, 4.396, 7.941], [6.286, 3.042, 9.227], [6.294, 5.914, 7.624], [5.035, 3.842, 11.76], [1.621, 3.88, 10.262], [0.259, 4.372, 6.314], [9.318, 0.576, 5.533], [7.953, 5.534, 12.288], [5.131, 6.697, 5.528], [9.742, 8.606, 11.338], [0.727, 4.861, 9.466], [0.328, 1.93, 12.534], [8.843, 1.992, 6.193], [10.344, 5.91, 5.911], [7.461, 5.685, 8.726], [9.013, 8.357, 6.173], [1.593, 8.544, 7.897], [6.665, 9.063, 11.144], [6.5, 4.325, 5.573], [5.663, 8.941, 9.878], [6.461, 7.807, 12.156], [5.953, 2.95, 6.174], [1.577, 7.927, 9.372], [6.295, 10.463, 11.876], [3.918, 0.04, 8.76], [9.826, 5.247, 10.328], [9.524, 5.585, 11.876], [4.247, 8.952, 9.108], [9.634, 3.344, 5.704], [9.035, 6.769, 6.375], [1.346, 0.962, 8.566], [10.357, 3.075, 13.654], [6.028, 2.663, 12.325], [6.416, 5.857, 5.994], [0.351, 8.588, 10.172], [2.049, 9.017, 6.415], [6.821, 1.723, 9.995], [10.226, 0.905, 8.596], [7.033, 6.471, 10.046], [4.352, 7.884, 7.866], [3.193, 3.701, 6.523], [1.486, 6.34, 9.358], [6.73, 6.313, 11.62], [0.735, 9.336, 5.557], [3.023, 8.363, 10.046], [5.442, 5.418, 11.939], [9.304, 1.963, 7.762], [6.849, 1.461, 11.601], [8.743, 6.346, 7.948], [9.842, 10.011, 7.87], [10.135, 4.488, 12.868], [4.4, 3.028, 5.61], [8.251, 8.95, 10.744], [3.531, 5.275, 7.004], [5.054, 3.622, 10.14], [3.688, 3.832, 12.606], [7.236, 1.981, 5.858], [2.794, 10.474, 6.522], [9.833, 9.723, 6.27], [7.792, 6.409, 5.42], [9.8, 0.932, 11.766], [8.344, 1.481, 12.159], [3.943, 6.858, 6.63], [9.897, 1.003, 10.164], [7.516, 4.09, 9.043], [9.892, 7.183, 12.133], [2.828, 7.73, 5.817], [3.059, 2.506, 7.645], [2.815, 0.906, 7.875], [3.836, 6.055, 14.833], [10.555, 2.395, 16.893], [3.969, 8.226, 13.223], [9.93, 5.093, 15.927], [9.209, 2.408, 14.565], [1.124, 5.663, 22.927], [7.133, 0.114, 16.312], [7.782, 1.365, 19.264], [10.168, 9.166, 17.612], [2.875, 8.328, 21.822], [8.123, 5.664, 22.927], [9.901, 8.181, 19.619], [7.806, 2.446, 17.528], [8.124, 6.916, 21.344], [4.563, 7.829, 17.623], [9.873, 8.327, 21.825], [5.868, 8.222, 15.451], [8.121, 4.192, 21.539], [6.37, 3.076, 21.829], [1.122, 9.442, 21.54], [9.872, 4.516, 23.354], [8.124, 0.412, 22.933], [8.121, 1.666, 21.352], [2.958, 8.81, 15.71], [1.123, 0.411, 22.934], [6.378, 9.764, 23.355], [2.873, 4.514, 23.357], [3.176, 4.044, 18.334], [4.907, 5.071, 18.357], [8.126, 9.445, 21.536], [3.55, 1.843, 14.649], [8.841, 1.154, 16.18], [5.652, 3.818, 15.612], [6.368, 1.708, 23.306], [9.741, 5.59, 19.505], [2.871, 6.956, 23.295], [0.976, 6.502, 19.29], [6.373, 6.959, 23.297], [4.622, 5.664, 22.925], [6.259, 9.158, 17.392], [4.62, 4.191, 21.537], [9.871, 9.763, 23.358], [9.874, 1.706, 23.306], [6.326, 3.859, 17.511], [6.363, 7.76, 19.622], [4.531, 1.216, 19.2], [2.87, 1.704, 23.308], [2.904, 9.216, 17.959], [6.37, 4.518, 23.351], [3.833, 3.672, 14.742], [8.184, 8.183, 17.544], [4.58, 2.586, 17.705], [2.871, 3.074, 21.832], [1.123, 6.915, 21.342], [4.623, 6.916, 21.342], [2.875, 9.762, 23.352], [6.382, 2.822, 19.673], [9.875, 6.957, 23.299], [2.81, 5.568, 19.593], [6.396, 0.052, 19.161], [1.123, 1.664, 21.35], [2.866, 8.021, 19.678], [7.441, 5.49, 17.843], [9.871, 3.076, 21.831], [4.511, 6.787, 19.296], [4.62, 1.665, 21.35], [6.376, 8.328, 21.823], [9.304, 0.431, 18.351], [4.625, 0.411, 22.933], [4.628, 9.444, 21.539], [9.816, 10.01, 15.812], [8.222, 6.822, 19.141], [1.123, 4.191, 21.54], [1.841, 0.399, 15.281], [4.174, 7.802, 14.881], [1.088, 4.619, 18.075], [5.262, 1.18, 15.757], [7.926, 6.527, 15.803], [0.647, 3.984, 16.41], [1.104, 7.666, 17.656], [3.202, 6.35, 11.99], [2.632, 4.085, 16.342], [3.042, 10.547, 19.469], [4.566, 10.375, 17.454], [2.953, 2.702, 19.721], [1.137, 1.223, 19.161], [1.316, 10.286, 17.494], [2.318, 2.37, 11.556], [1.164, 3.42, 14.561], [10.086, 9.907, 12.264]]}, "run_times": ["melt and quench of 2 cells with the learned potential PET-MAD, 64 runs (161 atoms): 1,928 to 7,036 s each on 4 vCPUs (AMD EPYC, Intel Xeon).", "r²SCAN relaxation, 127 runs (161 atoms): 103 to 718 s each on 16 vCPUs (AMD EPYC, Intel Xeon).", "HSE06 single point, 4 runs (161 atoms): 745 to 790 s each on 16 vCPUs (AMD EPYC, Intel Xeon)."]}